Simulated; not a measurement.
{"formula": "Cr5Ge3", "space_group": "I4/mcm", "property": "dilute substitutional solute", "of": {"solute": "Nb"}, "method": {"name": "r²SCAN supercell, relaxed in a fixed cell and corrected for its strain", "program": "dft", "known_error": "In pure non-magnetic metals, plain r²SCAN missed 22 measured heats of solution by 0.13 eV on average and up to 0.5, 32 changes of volume by 0.6 Å³ and up to 3.8, with transition metals' the worst, and 18 bindings with a vacancy by 0.07 eV and up to 0.2, and all three heats at saturation were 0.3 to 0.7 eV too high; no compound was checked; no magnet was checked in this functional."}, "notes": ["One atom of Nb took the place of one of Cr or Ge in an antiferromagnetic supercell of 48 atoms that repeats every 9.7 Å, and the atoms were relaxed in the fixed cell. Each of four unlike sites was calculated.", "An element's sites are numbered in the order in which the structure lists them.", "The remaining notes are on the crystal's structure and ground state.", "r²SCAN can give a metal moments that are too large, or that the real one lacks, and can choose the wrong order.", "r²SCAN's large moments on Cr made several metals' volumes over 5% too large in our tests."], "caution": "The crystal's structure or ground state is in some doubt; see the notes after the results.", "structure": {"cell": {"a": 9.737, "c": 4.964}, "sites": [["Cr", "4b", 0, 0.5, 0.25], ["Cr", "16k", 0.0761, 0.2319, 0], ["Ge", "4a", 0, 0, 0.25], ["Ge", "8h", 0.1668, 0.6668, 0]], "relaxed_in": "r²SCAN", "starting_structure": "a calculated one from the Materials Project"}, "values": {"replaces": "Cr", "site": ["Cr", "16k", 0.0761, 0.2319, 0], "heat_of_solution_from_its_element_eV": -0.78, "chemical_potential_of_the_replaced_atom_for_that_heat_from_its_element_eV": -0.02, "heat_of_solution_at_saturation_eV": 0.17, "change_of_volume_Å3_per_solute_atom": 3.3, "solute_moment_μB": 0.3}, "ground_state": {"method": "r²SCAN", "program": "dft", "energy_above_hull_meV_per_atom": 0, "magnetic_order": "antiferromagnetic"}, "notes_on_the_results": {"notes": ["Its heat of solution on Cr2 is −0.78 eV, counted from bcc Nb (space group Im-3m), so dissolving it gives off heat. That is for the growth of the host that favours the solute most, with a chemical potential, counted from the element at 0 K, of −0.02 eV for Cr, in equilibrium with elemental Ge. The heat would be 0.05 eV on Cr1, 1.30 eV on Ge1 and 1.85 eV on Ge2, in the growth that favours each. So those differences needn't be site preferences. The Nb prefers the site of Cr2 to that of Ge1 by 2.10 eV where the host is grown poorest in Cr, and the site of Cr2 to that of Ge1 by 2.05 eV where it is poorest in Ge. At saturation the heat on Cr2 is 0.17 eV, with chemical potentials, counted from the elements at 0 K, of −0.92 eV for Nb and 0.00 eV for Cr, in equilibrium with elemental Cr and solid NbGe₂ from the Materials Project. The higher the heat at saturation, the less dissolves.", "With the Nb on Cr2, relaxing moves the nearest atoms: 6 Ge by between 0.05 Å inwards and 0.07 Å outwards; 5 Cr by up to 0.10 Å outwards. The Nb ends 0.16 Å off the site, and as nearest neighbours has 6 Ge at 2.61 to 2.84 Å and 5 Cr at 2.81 to 3.13 Å. By the cell's stress and the host's bulk modulus, each atom of Nb would swell the crystal by 3.3 Å³, or 22% of a mean atom's volume. The Nb has a moment of 0.33 μB. A real solute's may fluctuate or be screened, which this calculation can't show, and its size and heat depend on it. The cell has a net moment of 2.55 μB, against the solute's.", "On Cr1 the Nb would change the volume by +5.7 Å³, has a moment of 0.63 μB, and has 6 Cr at 2.52 to 2.96 Å and 4 Ge at 2.65 Å. On Ge1 it would change the volume by +4.5 Å³, ends 0.70 Å off the site, has next to no moment, and has 4 Ge at 2.52 to 2.95 Å and 6 Cr at 2.55 to 2.97 Å. On Ge2 it would change the volume by +0.5 Å³, has a moment of 0.55 μB, and has 10 Cr at 2.45 to 2.97 Å and 1 Ge at 2.87 Å.", "No site between the atoms was calculated. Each cell was relaxed again after the Nb had been pushed 0.3 Å off its place, so that no symmetry could hold it. That lowered the cell's energy by 0.49 eV for the lone Nb on Ge1 and 0.16 eV for the lone Nb on Ge2, and the results above are for those forms. A lower form may still have been missed. Zero-point motion and the entropy of vibrations are left out.", "The remaining notes are on the crystal's structure and ground state.", "In its magnetic order, a distortion shifts atoms by up to 0.08 Å, which is averaged out in the structure that is given."]}, "run_times": {"this_property": ["Choice of a supercell: 2 s on 16 vCPUs (AMD EPYC).", "r²SCAN single point (16 atoms, 600 k-points, spin-polarised): 3.6 min on 16 vCPUs (AMD EPYC).", "r²SCAN single point, 20 runs (spin-polarised): from 32 s (48 atoms, 3×3×3 k-mesh) to 11 min (48 atoms, 200 k-points) on 16 vCPUs (AMD EPYC), summing to 63 min.", "r²SCAN relaxation in a fixed cell, 14 runs (48 atoms, 3×3×3 k-mesh, spin-polarised): from 37 s (4 steps) to 5.9 min (11 steps) on 16 vCPUs (AMD EPYC), summing to 35 min.", "Together these used 27 vCPU-hours.", "Its runs, timed or not, include those on the perfect crystal, but not any shared ones behind its elements' energies and its competing phases."]}}